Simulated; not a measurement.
{"formula": "CuInV4S8", "space_group": "I-4m2", "property": "magnetic ground state among collinear orders", "method": {"name": "r²SCAN", "program": "dft", "known_error": "On insulators without a U in our tests, it told rightly whether a magnet has a net moment or is an antiferromagnet in 124 of 135, missed measured ordered moments by 0.4 μB on average, and gave an order to 9 of 22 that really have none. Its competing phases and elements may have used any of our builds. Put on one zero, their energies agreed within 0.13 meV per atom in nine of ten, but about one magnetic run in fifty ended in another state."}, "notes": ["The moments are spins alone, and a site's is that within a sphere whose radius is about 0.4 of its atom's shortest bond.", "A label such as S2 counts that element's sites, in the structure's order."], "caution": "Some of these results are doubtful; see the notes after them.", "structure": {"cell": {"a": 7.218, "c": 9.885}, "sites": [["Cu", "2a", 0, 0, 0], ["In", "2c", 0, 0.5, 0.25], ["V", "8i", 0.2622, 0, 0.3557], ["S", "8i", 0.2189, 0, 0.6123], ["S", "8i", 0.2668, 0, 0.1215]], "relaxed_in": "r²SCAN", "starting_structure": "a calculated one, made by putting other elements into a structure from the Materials Project or the Crystallography Open Database and relaxing it with the learned potential PET-OMat"}, "values": {"magnetic_order": "antiferromagnetic", "kind_of_order_is_decided_in_this_method": false, "net_moment_μB_per_formula_unit": 0.0, "site_moments_μB": {"V": [1.7, -1.7], "S2": [0.08, -0.08]}, "list_of_orders": [{"order": "spins opposed in 2/3 of the V–V pairs at 3.23 Å, none at 3.89 Å and 2/3 at 6.18 Å", "energy_meV_per_magnetic_atom": -5.4}, {"order": "parallel spins", "energy_meV_per_magnetic_atom": 0}, {"order": "spins opposed in 2/3 of the V–V pairs at 3.23 Å, 2/3 at 3.89 Å and 1/3 at 6.18 Å", "energy_meV_per_magnetic_atom": 4.1}, {"order": "spins opposed in 2/3 of the V–V pairs at 3.23 Å, 2/3 at 3.89 Å and 2/3 at 6.18 Å", "energy_meV_per_magnetic_atom": 14.8}, {"order": "the ground state's order (spins opposed in none of the V–V pairs at 3.23 Å, 2/3 at 3.89 Å and 2/3 at 6.18 Å)", "energy_meV_per_magnetic_atom": 19.7}]}, "ground_state": {"method": "r²SCAN", "program": "dft", "energy_above_hull_meV_per_atom": 0}, "notes_on_the_results": {"notes": ["By their coarse meshes of k-points, the list's energies can be several meV off.", "The crystal's relaxation began in space group F-43m with 14 atoms in the primitive cell, and didn't keep that symmetry.", "The magnetic order is undecided, since the states that were compared may fill their orbitals differently. The values are for the one that ends lowest. Spins are parallel out to 3.78 Å, and opposed in all of the V–V pairs at 3.91 Å. The spins form (001) layers 2.1 to 2.9 Å apart, two up and two down. In the usual cubic axes of the undistorted crystal, they are (100) layers.", "This is the lowest state found from 12 collinear starts. The list's distances and energies, per V, are from rougher runs with fewer k-points, on one structure close to the final one. With the two compared states relaxed and with the full k-points, this state lies 41 meV per V below parallel spins. The order that is lowest in the list ends 23 meV per V above this one. In the list, the states at −5.4, 0, +4.1 and +14.8 are metals.", "This order ends lower than in the list, after a relaxation that strains the crystal by up to 1.9% and shifts atoms by up to 0.11 Å.", "This order drops a symmetry axis through the V ions, whose partly filled d level can then take a filling of its orbitals that parallel spins may have missed. So its difference from parallel spins may not be a coupling of the spins, and the order is in doubt.", "Without a U, the gap in r²SCAN of a compound with moments on an open d shell can be several times too narrow."]}}